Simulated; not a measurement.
{"formula": "PtS", "space_group": "P4_2/mmc", "property": "point defect", "of": {"defect": "interstitial S"}, "method": {"name": "r²SCAN supercell at one k-point, searched from several starting structures in PBEsol, corrected for its size, and set against HSE06's band edges", "program": "VASP 6.6.1, with our DFT code for the band edges and the permittivity, and pydefect 0.10.1 for the correction", "known_error": "This sort of defect wasn't checked systematically, but donors' levels deeper than 0.1 eV were 0.4 eV from measured ones on average, and anion vacancies' 0.6 eV; formation energies were 0.5 eV off for Schottky and Frenkel pairs, nearly all in halides, and a like calculation of neutral oxygen vacancies was 0.8 eV off."}, "notes": ["Charges from +2 to −2 were calculated, in a supercell of 48 atoms whose images lie 9.9 Å apart. There, at one k-point, VASP relaxed 16 defect structures with PBEsol, and then, with r²SCAN, the best at each charge that the defect held. A relaxation stops, often at its first step in the second functional, once it is predicted to gain under 4 meV more in the first or 8 meV in the second, and that gain is counted. One that runs out of steps may have up to 50 meV left. The size correction (after Kumagai and Oba) uses a static permittivity of 12.3 to 16.5 by axis."], "caution": "The crystal's structure or ground state is in some doubt; see the notes after the results.", "values": {"host_band_gap_eV": 1.66, "stable_charges": [2, 1, 0], "transition_levels": [{"charges": "+2/+1", "above_valence_band_eV": 0.72, "below_conduction_band_eV": 0.94}, {"charges": "+1/0", "above_valence_band_eV": 0.74, "below_conduction_band_eV": 0.91}], "formation_energy_with_fermi_level_at_valence_band_top_eV": {"+2": 2.16, "+1": 2.88, "0": 3.62}, "formation_energy_with_fermi_level_in_mid_gap_eV": 3.62, "growth_for_these_energies": {"favours_the_defect": "most", "chemical_potentials_from_elements_at_0_K_eV": {"S": -0.26}, "in_equilibrium_with": ["solid PtS₂ from the Materials Project"]}, "opposite_growth": {"chemical_potentials_from_elements_at_0_K_eV": {"S": -1.09}, "in_equilibrium_with": ["elemental Pt"], "adds_to_formation_energy_eV": 0.83}, "unpaired_electrons": {"+2": 0, "+1": 1, "0": 0}, "capture_of_a_carrier": {"charge_before": 1, "captures": "electron", "zero_phonon_line_eV": 0.91, "relaxation_energy_eV": 0.29, "mean_phonon_energy_meV": 14, "huang_rhys_factor": 20.5, "classical_barrier_to_nonradiative_capture_eV": 0.33, "emission_peak_if_radiative_eV": 0.62, "emission_width_at_300_K_eV": 0.29}}, "structure": {"cell": {"a": 3.495, "c": 6.112}, "sites": [["Pt", "2c", 0, 0.5, 0], ["S", "2e", 0, 0, 0.25]], "relaxed_in": "r²SCAN", "starting_structure": "a measured one from the Crystallography Open Database"}, "ground_state": {"method": "r²SCAN", "program": "our DFT code", "energy_above_hull_meV_per_atom": 0, "magnetic_order": "none"}, "notes_on_the_results": {"notes": ["Aligned by the mean electrostatic potential, HSE06's valence-band top lies 0.54 eV below r²SCAN's, and its conduction-band bottom 0.42 eV above r²SCAN's, whose gap is 0.70 eV with the supercell's settings. These values leave out spin–orbit coupling, which narrows the ground state's gap by 0.09 eV. Unless it is said below, a deep level stays put while those edges move, so its depth changes by that edge's shift.", "At a charge of 0, it has 1 S at 2.02 Å and 2 Pt at 2.16 to 2.27 Å, and one S atom has moved 1.1 Å away from it. At a charge of +1, with one unpaired electron and 52% of the atoms' spin on two Pt and two S, it has 1 S at 2.09 Å and 3 Pt at 2.18 to 2.49 Å, and one S atom has moved 1.1 Å away from it. At a charge of +2, it has 3 Pt at 2.28 to 2.52 Å and 2 S at 2.45 to 2.52 Å.", "At a charge of +1 the defect can capture an electron from the conduction-band bottom, which frees 0.91 eV. The atoms then move, by 4.4 amu^½ Å in mass-weighted distance, and give 0.29 eV to phonons, so the emission peaks at 0.62 eV. By the forces that set off that motion, the phonons' mean energy is 14 meV, and so the Huang–Rhys factor is 20. That makes the band 0.15 eV wide at half its height in the cold, and 0.29 eV at 300 K. The two states' parabolas cross 0.33 eV up, which is the classical barrier to capture without light. Any error in HSE06's gap passes into these energies. Stiff modes rule the phonons' mean energy, so the Huang–Rhys factor is a lower bound. In our tests in GaN, this method's emission peaks were 0.15 to 0.9 eV too low.", "The charge +1 is stable by only 0.01 eV, which is within this method's error, so it may not be stable at all. Each charge's spin was chosen in PBEsol, at a k-point that splits degenerate levels, so a higher one may be the true one. Only the nearest neighbours are listed, so longer bonds may be left out.", "The remaining notes are on the crystal's structure and ground state.", "Learned potentials relaxed some other structures of this formula and put them higher, and DFT didn't calculate them, so one may still be lower.", "At its size, the gap in r²SCAN is typically 20 to 40% too narrow, by our tests, and can be under half the real one."]}, "run_times": {"this_property": ["Our DFT code, r²SCAN single point (4 atoms, 128 k-points): 1 s on 4 vCPUs (AMD EPYC).", "Our DFT code, HSE06 single point with band energies (4 atoms, 216 k-points, bands at 2 k-points): 30 s on 16 vCPUs (AMD EPYC).", "Our DFT code, r²SCAN single point with band energies (4 atoms, 405 k-points, bands at 4 k-points): 3 s on 4 vCPUs (AMD EPYC).", "Our DFT code, r²SCAN DFPT Γ-point phonons, permittivity and Born charges with their ground state (4 atoms, 486 k-points, 800-point k-mesh for the field's response in a reduced basis): 63 s on 16 vCPUs (AMD EPYC).", "pydefect, finite-size charge corrections, 14 runs: 2 to 3 s each on 4 vCPUs (Intel Xeon), summing to 29 s.", "Its runs, timed or not, include those on the perfect crystal, and any on an element, but not those behind its hull of competing phases."]}}